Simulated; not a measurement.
{"formula": "Rb4CaCd3Cl12", "space_group": "Im-3m", "property": "spin–orbit splittings at the band edges", "method": {"name": "r²SCAN with spin–orbit coupling", "program": "dft", "known_error": "In our tests on 11 semiconductors with no atom heavier than tellurium, r²SCAN's split-off energies were typically 5% under the measured ones (in Carrier and Wei, arXiv:cond-mat/0403409), while its gaps are usually too narrow, and its spin splittings have had only one test against measurement (Sakano et al., arXiv:1205.3005)."}, "notes": ["The bands, and so the gap, were made self-consistent with spin–orbit coupling, with no atom moved.", "The crystal has an inversion, which with time reversal keeps every level twofold, so no band's spins are split.", "The remaining notes are on the crystal's structure and ground state.", "The gap of a halide in r²SCAN+rVV10 is typically 25 to 35% too narrow, by our tests."], "structure": {"cell": {"a": 10.427}, "sites": [["Rb", "8c", 0.25, 0.25, 0.25], ["Ca", "2a", 0, 0, 0], ["Cd", "6b", 0, 0.5, 0.5], ["Cl", "12d", 0.25, 0, 0.5], ["Cl", "12e", 0.2541, 0, 0]], "relaxed_in": "r²SCAN+rVV10", "starting_structure": "a calculated one from the Alexandria database"}, "values": {"r²SCAN_gap_without_the_coupling_eV": 3.5, "r²SCAN_gap_with_the_coupling_eV": 3.5, "valence_top_at": "Γ", "conduction_bottom_at": "Γ", "valence_spin_splitting_meV": 0, "valence_spin_splitting_coefficient_α_eV_Å": 0, "conduction_spin_splitting_meV": 0, "conduction_spin_splitting_coefficient_α_eV_Å": 0}, "ground_state": {"method": "r²SCAN+rVV10", "program": "dft", "energy_above_hull_meV_per_atom": 24, "magnetic_order": "none"}, "notes_on_the_results": {"notes": ["Without the coupling, neither edge is a threefold level that lies clear of the other bands, so no split-off energy is given."]}, "run_times": {"this_property": ["r²SCAN single point, 2 runs (20 atoms): 15 s (3×3×3 k-mesh) and 16 s (4×4×4 k-mesh) on 4 vCPUs (Intel Xeon).", "r²SCAN single point with band energies (20 atoms, 3×3×3 k-mesh, bands at 22 k-points): 18 s on 16 vCPUs (Intel Xeon).", "r²SCAN single point with band energies (20 atoms, 3×3×3 k-mesh, bands at 2 k-points): 21 s on 4 vCPUs (Intel Xeon).", "r²SCAN+SOC single point with band energies (20 atoms, 3×3×3 k-mesh, with a search for the band edges over many further k-points): 8 s on 16 vCPUs (AMD EPYC).", "Together these used 10 vCPU-minutes."]}}